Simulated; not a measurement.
{"formula": "ScZr3N", "space_group": "Pm-3m", "property": "relaxed structure and formation energy", "method": {"name": "r²SCAN", "program": "dft", "known_error": "On compounds other than oxides and halides in our tests, it missed measured formation enthalpies by 0.06 eV per atom and volumes by 1.6% on average. Its competing phases and elements may have used one too. Put on one zero, their energies agreed within 0.13 meV per atom in nine of ten, but about one magnetic run in fifty ended in another state."}, "notes": ["A learned potential took the relaxation's first steps, and DFT finished it. No distortion of lower symmetry was looked for, except any that an order of spins or orbitals brings, so the crystal may be unstable against one.", "The hull is built from a list of measured and predicted phases of these elements, in the same method. Most of those were relaxed by a learned potential and then loosely by DFT, which in a few left the potential's cell as it was.", "In our tests the cohesive energies of 22 transition metals missed by 0.4 eV per atom on average, and a compound carries its elements' errors in proportion.", "The states at the Fermi level are averaged over about 0.1 eV.", "The formation energy is relative to hcp Sc (ferromagnetic in r²SCAN, unlike the real metal; the moments lower it by about 40 meV per atom), ω-Zr (lower in r²SCAN than its usual form) and N₂ molecules.", "Our list of phases has no other structure of this formula, so none was compared."], "values": {"formation_energy_eV_per_atom": -0.772, "energy_above_hull_meV_per_atom": 105, "cohesive_energy_eV_per_atom": 5.95, "band_gap_eV": 0.0, "states_at_fermi_level_per_eV_per_atom": 0.89, "unenhanced_sommerfeld_coefficient_mJ_per_K2_per_mol_of_atoms": 2.1, "density_g_per_cm3": 5.8, "volume_Å3_per_atom": 19.06, "magnetic_order": "none", "dimensions_of_bonding": 3, "is_polar": false, "nearest_neighbours_Å": {"Zr–N": 2.28, "Sc–Zr": 3.23}, "neighbours": {"Sc": "12 Zr at 3.23 Å [cuboctahedron]", "Zr": "2 N at 2.28 Å (180° apart), 4 Sc at 3.23 Å and 8 Zr at 3.23 Å", "N": "6 Zr at 2.28 Å [NZr₆ octahedron]"}, "lowest_mixture_of_other_formulas": [{"formula": "Sc5ZrN6", "space_group": "C2/m", "share_of_atoms": 0.4, "formation_energy_eV_per_atom": -2.178, "structure_is_from": "Alexandria"}, {"formula": "ScZr8", "space_group": "P6/mmm", "share_of_atoms": 0.3, "formation_energy_eV_per_atom": -0.02, "structure_is_by_analogy": true}, {"formula": "Zr", "share_of_atoms": 0.3}], "energy_above_that_mixture_meV_per_atom": 105}, "structure": {"cell": {"a": 4.567}, "sites": [["Sc", "1a", 0, 0, 0], ["Zr", "3c", 0, 0.5, 0.5], ["N", "1b", 0.5, 0.5, 0.5]], "relaxed_in": "r²SCAN", "before_relaxation": {"source": "a calculated one from the Alexandria database", "space_group": "Pm-3m", "cell": {"a": 4.579}, "sites": [["Sc", "1a", 0, 0, 0], ["Zr", "3c", 0, 0.5, 0.5], ["N", "1b", 0.5, 0.5, 0.5]]}}, "notes_on_the_results": {"notes": ["No lower state came from starting with parallel or opposed spins. The first, coarse run had moments, which died in the relaxation."]}, "run_times": {"relaxation_and_ground_state": ["The learned potential PET-MAD, first guess at the structure, which DFT may not use (5 atoms): 11 s on 4 vCPUs (Intel Xeon).", "r²SCAN single point, 15 runs: from 5 s (5 atoms, 500 k-points, light settings) to 22 s (10 atoms, 216 k-points, spin-polarised, light settings) on 4 vCPUs (AMD EPYC), summing to 2.5 min.", "r²SCAN relaxation, 2 runs (5 atoms, 500 k-points, spin-polarised, 4 steps): 11 to 12 s each on 4 vCPUs (AMD EPYC).", "r²SCAN single point with band energies (5 atoms, 500 k-points, bands at 91 k-points): 7 s on 4 vCPUs (AMD EPYC).", "Together these used 13 vCPU-minutes."]}}